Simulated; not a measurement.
{"formula": "Tc(HF2)F4", "space_group": "P-1", "property": "effective masses", "method": {"name": "r²SCAN+rVV10 without spin–orbit coupling or phonons, as the bare bands' conductivity masses, averaged over each edge's carriers at 300 K", "program": "The DFT code and BoltzTraP2 26.3.1"}, "notes": ["A carrier's mass is the harmonic mean over directions.", "The distance to the next band is the least at one k-point, among the states within 0.1 eV of the edge.", "A density-of-states mass is that of one band with both spins which would hold as many carriers.", "The moments are held in their order, which a real crystal may have lost at 300 K. Another order, even of nearly the same energy, can halve or double a heavy mass.", "Values are capped at 50 mₑ. A heavier mass is only rough, and the interpolation's noise can make it far too light.", "Coordinates of k are in the reciprocal axes of the conventional cell.", "The remaining notes are on the crystal's structure and ground state.", "Without a U, the gap in r²SCAN+rVV10 of a compound with moments on an open d shell can be several times too narrow.", "r²SCAN+rVV10 can choose the wrong magnetic order, or give one to a crystal that really has none."], "caution": "Some of these results are doubtful; see the notes after them.", "values": {"electron_mass_mₑ": 30, "electron_masses_by_direction_mₑ": {"along c": 12, "at 13° from the normal to the ac plane": "over 50", "at 20° from [1−10]": "over 50"}, "electron_density_of_states_mass_mₑ": 16, "effective_density_of_conduction_states_at_300_K_per_cm3": 1.6e+21, "conduction_bottom_at": "zone-boundary point k = (0, 0.5, 0)", "distance_to_the_next_conduction_band_of_its_spin_eV": 2.81, "distance_to_the_conduction_bottom_of_the_other_spin_eV": 0.85, "hole_mass_mₑ": 9.3, "hole_masses_by_direction_mₑ": {"at 8° from [111]": 4.5, "at 7° from [1−10]": 13, "at 3° from [11−1]": 45}, "hole_density_of_states_mass_mₑ": 6.5, "effective_density_of_valence_states_at_300_K_per_cm3": 4.2e+20, "valence_top_at": "zone-boundary point k = (0, 0.5, 0)", "distance_to_the_next_valence_band_of_its_spin_eV": 0.1, "distance_to_the_valence_top_of_the_other_spin_eV": 2.53}, "structure": {"cell": {"a": 4.945, "b": 4.903, "c": 5.052, "alpha": 91.2, "beta": 112.77, "gamma": 119.92}, "sites": [["Tc", "1a", 0, 0, 0], ["H", "1f", 0.5, 0, 0.5], ["F", "2i", 0.1206, 0.376, 0.2286], ["F", "2i", 0.1967, 0.2345, 0.774], ["F", "2i", 0.4536, 0.0658, 0.2782]], "relaxed_in": "r²SCAN+rVV10", "starting_structure": "a calculated one from the Alexandria database"}, "ground_state": {"method": "r²SCAN+rVV10", "program": "dft", "energy_above_hull_meV_per_atom": 0, "magnetic_order": "ferromagnetic", "kind_of_order_is_decided_in_this_method": false}, "notes_on_the_results": {"notes": ["Electrons, whose edge lies at the zone-boundary point k = (0, 0.5, 0): 11.5 mₑ along c, 89 at 13° from the normal to the ac plane and 420 at 20° from [1−10], with a harmonic mean of 29.9. Their density-of-states mass, that of one band with both spins which would hold as many carriers as all their valleys do, is 16.0 mₑ. At the edge's own wavevector, the next band of its spin lies 2.85 eV higher. Among the states within 0.1 eV of the edge, that vertical distance falls to about 2.81 eV. The other spin's edge lies about 0.85 eV higher.", "The gap of these bands, 0.87 eV, is well under HSE06's, 2.51, so their edges may be other states than the real ones, or have other shapes.", "The remaining notes are on the crystal's structure and ground state.", "The magnetic order is undecided, since the lowest states are too close to rank with confidence.", "The gap depends on the order: in r²SCAN+rVV10 and on the same k-points, another state, with opposed spins and no net moment, has a gap that is 0.14 eV wider."], "on_the_method": {"known_error": "We have no test on magnets or on bands as narrow as its electrons' and holes', whose masses depend strongly on the functional, and whose real carriers often hop as small polarons."}}, "run_times": {"this_property": ["r²SCAN+rVV10 single point with band energies, 4 runs (8 atoms, 448 k-points, spin-polarised): from 7 s (bands at 325 k-points) to 19 s (bands at 320 k-points) on 16 vCPUs, summing to 46 s.", "BoltzTraP2, band interpolation and Boltzmann transport (8 atoms, 3 bands, 561 irreducible k-points): 6 s on 4 vCPUs (Intel Xeon).", "Together these used 13 vCPU-minutes."]}}